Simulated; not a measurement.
{"formula": "BaErCuS3", "space_group": "Cmcm", "property": "relaxed structure and formation energy", "method": {"name": "r²SCAN", "program": "our DFT code", "known_error": "On compounds of trivalent lanthanides with 4f in the core in our tests, it missed measured volumes by 1.5% and five formation enthalpies by 0.1 eV per atom on average. Its competing phases and elements may have used any of our builds. Put on one zero, their energies agreed within 0.13 meV per atom in nine of ten, but about one magnetic run in fifty ended in another state."}, "notes": ["A learned potential took the relaxation's first steps, and DFT finished it. No distortion of lower symmetry was looked for, except any that an order of spins or orbitals brings, so the crystal may be unstable against one.", "The hull is built from a list of measured and predicted phases of these elements, in the same method. Most of those were relaxed by a learned potential and then loosely by DFT, which in a few left the potential's cell as it was.", "A label such as S1 counts that element's sites, in the structure's order.", "The formation energy is relative to bcc Ba, hcp Er (taken without spin, though weak 5d moments would lower that metal by about 20 meV per atom in r²SCAN with 4f frozen), fcc Cu and orthorhombic S₈.", "Er is calculated as trivalent, with its 4f electrons held in the core, so their moment and levels are left out. Its PAW file is pslibrary's, regenerated with an added f projector that was set by agreement with VASP.", "Holding 4f in the core leaves false steps in formation energy from one lanthanide to the next. The energy above the hull mostly cancels these steps. A frozen 4f shell overstates the lanthanides' contraction. In our r²SCAN tests against measured cells, insulators' volumes were typically 2% too large with Pr or Nd and 1 to 2% too small with Dy to Tm, against 0.5% too large with Y, La or Lu.", "r²SCAN puts Cu's and Ag's filled d levels too high, so such a compound's gap is typically 0.6 to 1.1 eV too narrow, and can close."], "caution": "Some of these results are doubtful; see the notes after them.", "structure": {"cell": {"a": 3.984, "b": 13.522, "c": 10.139}, "sites": [["Ba", "4c", 0, 0.256, 0.25], ["Er", "4a", 0, 0, 0], ["Cu", "4c", 0, 0.5322, 0.25], ["S", "4c", 0, 0.9351, 0.25], ["S", "8f", 0, 0.3696, 0.562]], "relaxed_in": "r²SCAN", "before_relaxation": {"source": "a calculated one from the Materials Project", "space_group": "Cmcm", "cell": {"a": 3.992, "b": 13.577, "c": 10.14}, "sites": [["Ba", "4c", 0, 0.256, 0.25], ["Er", "4a", 0, 0, 0], ["Cu", "4c", 0, 0.5327, 0.25], ["S", "4c", 0, 0.9358, 0.25], ["S", "8f", 0, 0.3703, 0.5617]]}}, "values": {"formation_energy_eV_per_atom": -1.995, "energy_above_hull_meV_per_atom": 0, "band_gap_eV": 1.39, "gap_is_direct": false, "least_direct_gap_eV": 1.57, "density_g_per_cm3": 5.65, "volume_Å3_per_atom": 22.76, "magnetic_order_without_4f_moments": "none", "dimensions_of_bonding": 3, "is_polar": false, "nearest_neighbours_Å": {"Cu–S": 2.32, "Er–S": 2.68, "Ba–S": 3.14}, "neighbours": {"Ba": "8 S (2 at 3.14, 4 at 3.24 and 2 at 3.52 Å)", "Er": "6 S (2 at 2.68 and 4 at 2.73 Å) and 4 Cu at 3.25 Å [ErS₆ octahedron, angles 86 to 94°]", "Cu": "4 S (2 at 2.32 and 2 at 2.39 Å) and 4 Er at 3.25 Å [CuS₄ tetrahedron]", "S1": "2 Cu at 2.39 Å (113° apart), 2 Er at 2.68 Å and 2 Ba at 3.14 Å", "S2": "1 Cu at 2.32 Å, 2 Er at 2.73 Å and 3 Ba (2 at 3.24 and 1 at 3.52 Å)"}, "shortest_distances_of_other_pairs_Å": {"Ba–Cu": 3.62, "Ba–Ba": 3.98, "Er–Er": 3.98, "Cu–Cu": 3.98}, "lowest_mixture_of_other_formulas": [{"formula": "BaEr2S4", "space_group": "Pnma", "share_of_atoms": 0.583, "formation_energy_eV_per_atom": -2.49, "structure_is_from": "the Materials Project"}, {"formula": "BaCu2S2", "space_group": "P2_1/c", "share_of_atoms": 0.417, "formation_energy_eV_per_atom": -1.13, "structure_is_from": "our own calculations"}], "energy_above_that_mixture_meV_per_atom": -71}, "notes_on_the_results": {"notes": ["Through its 8 S, Ba shares faces with 2 Ba, edges with 4 Ba, 6 Er and 3 Cu, and corners with 4 Er and 4 Cu. Through its 6 S, Er shares edges with 6 Ba, 2 Er and 4 Cu, and corners with 4 Ba and 2 Er (Er–S–Er 142°). Through its 4 S, Cu shares edges with 3 Ba and 4 Er, and corners with 4 Ba and 2 Cu (Cu–S–Cu 113°).", "The BaCu₂S₂ in the mixture lies 10 meV per atom below a measured form, which is in space group Pnma (COD 1521193).", "Learned potentials relaxed some other structures of this formula and put them higher, and DFT didn't calculate them, so one may still be lower. The nearest is in space group Pnma, and is estimated to lie about 30 meV per atom higher.", "The relaxed crystal is itself among the listed phases, one from the Materials Project, and the Materials Project or the COD lists a sample in its space group.", "No moments survive from a start with parallel spins.", "The band gap is indirect, from Γ to the zone-boundary point k = (0, 1, 0). The least direct gap lies at the zone-boundary point k = (0, 1, 0). Here k is in the reciprocal axes of the conventional cell."]}, "run_times": {"relaxation_and_ground_state": ["Our DFT code, r²SCAN single point, 2 runs (12 atoms): 11 s (48 k-points, spin-polarised) and 11 s (144 k-points) on 4 vCPUs (AMD EPYC).", "Our DFT code, r²SCAN relaxation (12 atoms, 48 k-points, 5 steps): 17 s on 4 vCPUs (AMD EPYC).", "Our DFT code, r²SCAN single point with band energies (12 atoms, 48 k-points, bands at 66 k-points): 8 s on 16 vCPUs (AMD EPYC).", "Our DFT code, r²SCAN single point with band energies, 2 runs (12 atoms, 48 k-points): 9 s (bands at 23 k-points) and 10 s (bands at 7 k-points) on 4 vCPUs (AMD EPYC).", "Together these used 6.0 vCPU-minutes."]}}